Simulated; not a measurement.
{"stack_from_the_bottom_up": "Mo(110) | 3 atomic planes of N-terminated TiN(111) | Ru(0001)", "subject": "The electrical resistance and the adhesion of a thin crystalline layer between two conductors, as at the floor of a via in a chip's wiring.", "series": ["Mo(110) | 3 atomic planes of N-terminated TiN(111) | another conductor (what changes is that conductor, and with it the match of the lattices)", "Ru(0001) | 3 atomic planes of N-terminated TiN(111) | another conductor (what changes is that conductor, and with it the match of the lattices)"], "method": {"structure": "Plane-wave PAW r²SCAN in our DFT code, at 0 K, with a smooth cutoff centred on 510 eV and no spin–orbit coupling. The slab has 179 atoms and 95 Å², with vacuum beyond it and a dipole correction. Its crystals share one plane lattice, at which each bulk was relaxed along the normal. Each lead's outer planes keep that bulk's spacing, and the upper ones move as one block. The rest was relaxed with 10 k-points in the plane and 0.2 eV of Gaussian smearing, without spin.", "search": "The learned potentials PET-MAD-XS and PET-MAD proposed forms, in 450 relaxations and short anneals. Those varied each crystal's translation and twin, and the number of each lead's atoms at its face (by whole formula units), which come from or go to its bulk. 2 of 2 independent searches ended within 0.01 J/m² of PET-MAD's lowest. r²SCAN relaxed 4 forms, and the lowest that kept both leads' crystals whole is given, whose start PET-MAD had put 0.01 J/m² over its own. The faces, their terminations and orientation, and the repeat were chosen, and not searched. The interfaces were kept sharp, so mixing and reaction weren't tried.", "resistance": "Landauer transmission at zero bias between two semi-infinite perfect crystals, from plane-wave PAW DFT in our DFT code, in r²SCAN, PBEsol and LAK (the meta-GGA of Lebeda, Aschebrock and Kümmel), all on one structure. The junction's potential comes from a slab of 339 atoms, with about 15 Å or more of each crystal, k-points that span 38 Å or more, a Gaussian smearing of 0.1 eV and no search for lower electronic states. Each crystal's potential comes from a bulk run of its own. The plane waves fade out smoothly around 510 eV in r²SCAN, 480 eV in PBEsol and 570 eV in LAK. The conductance per area, G, is averaged over the electrons' energies at 300 K, with the atoms at rest, and is summed over 50 inequivalent k-points in r²SCAN, on a fixed mesh of 12×8. With G₁ and G₂ the perfect crystals' ballistic conductances, the specific resistance is 1/G − (1/G₁ + 1/G₂)/2, a formula that takes the arriving electrons' directions to be randomised. 1 fΩ m² is 10⁻¹⁵ Ω m².", "adhesion": "The work of adhesion parts two materials. A bare lead is left with a perfect, pure face, for which any atoms come from or go to its bulk, and a film stays on its other side. Each half keeps the stack's plane lattice, and was shaken and relaxed by r²SCAN, with no search for reconstructions. The energies are single points with 18 k-points and 0.15 eV of smearing, extrapolated to none, each with a search for lower electronic states, which tries other magnetic orders in r²SCAN only. PBEsol and RPBE use r²SCAN's structures, scaled evenly to their own mean volume of the two leads."}, "checks_and_errors": {"resistance": "This method missed its lab check. On sharp joins of 27 pairs of elemental metals, the main method differed from the resistances measured in cold, mostly sputtered multilayers by a factor of 1.8 on average, with 16 too high, and several off by over threefold. A magnet counted by a quarter of the sum of its two spins' resistances. Without the 4 pairs that mix most in those samples the mean factor was 1.6. Where two pairs' measurements differ by over 75%, it ordered them rightly 83% of the time. Through a layer of h-BN it was many orders of magnitude under the one measurement, whose transferred sheet may not have been in clean contact. We found no usable measurement for a conducting liner, a residue or a compound's join. As a second code, SIESTA with TBtrans repeated 88 of our smaller junctions in PBEsol, on the same structures and by the same formula. Of those, 53 had a liner or residue, and 81 were drawn at random. It gave no result on 2 more. It hadn't finished 2 more. Our DFT code's whole resistance differed from SIESTA's by a median 1.9%, and by at most 17%.", "adhesion": "Works of adhesion missed our lab check, on 12 similar pairs, nearly all with Cu. Clean cells at 0 K differed from the measurements, most of which were made hot, by 99% of their size on average (10 too high).", "our_tests_of_these_stacks": "In 12 stacks, longer leads with refined k-points moved the resistance by under 4%, but by 9% through graphene. In eight, denser k-points moved the work by under 1%. Relaxing 4 Å more of each lead moved the work by up to 3%, and the resistance by up to 4% in six joins and by 5, 9 and 21% through three crystalline films. In 11 such stacks drawn at random, a search of twice the effort from another seed found a form over 0.01 J/m² lower once, by 0.08 J/m². The match matters more: Mo(001) | TiN(001) | Mo(001) had about three times the resistance and twice the adhesion with Mo[100] along TiN[110], atom for atom, as with their cube axes aligned, at 8:9 cells.", "limits": "The film has no vacancies or grain boundaries, and its atoms are at rest, so it lacks a real film's own resistivity, and its resistance needn't rise with its thickness. A real liner is often amorphous, off its formula or oxidised. A small repeat has no widely spaced misfit dislocations, and fixes the crystals' orientation and strain."}, "layers_in_r²SCAN": {"lower Mo": {"crystal": "bcc", "surface_cells": 14, "principal_strains_in_the_plane_percent": [-0.9, -2.5], "strain_along_the_normal_percent": 1.6}, "TiN": {"crystal": "rock salt", "surface_cells": 12, "principal_strains_in_the_plane_percent": [3.8, -1.7], "height_from_its_lowest_atom_to_its_highest_A": 2.66, "mean_and_largest_distance_of_an_atom_from_its_crystal's_site_A": [0.11, 0.24], "least_angle_between_its_closest_rows_of_metal_atoms_and_those_of_the_crystal_below_deg": 0}, "upper Ru": {"crystal": "hcp", "surface_cells": 15, "principal_strains_in_the_plane_percent": [1.5, -1.6], "strain_along_the_normal_percent": 0.0, "least_angle_between_its_closest_rows_of_metal_atoms_and_those_of_the_crystal_below_deg": 19}, "atoms_added_to_the_lower_and_the_upper_lead's_perfect_face": [-2, 0]}, "resistance": {"by_method": {"r²SCAN": {"specific_resistance_fOhm_m2": 3.22, "conductance_per_fOhm_m2": 0.2539, "perfect_crystal's_ballistic_conductance_per_fOhm_m2": {"lower Mo": 1.2, "upper Ru": 1.68}, "percent_of_channels_reflected": {"lower Mo": 78.9, "upper Ru": 84.9}, "percent_that_must_reflect_for_want_of_a_channel_at_the_same_wavevector_of_this_cell": {"lower Mo": 0.0, "upper Ru": 28.0}, "change_in_the_resistance_on_every_other_k_point_percent": 1.1}, "PBEsol": {"specific_resistance_fOhm_m2": 2.85, "conductance_per_fOhm_m2": 0.2812, "perfect_crystal's_ballistic_conductance_per_fOhm_m2": {"lower Mo": 1.24, "upper Ru": 1.67}, "percent_of_channels_reflected": {"lower Mo": 77.4, "upper Ru": 83.2}, "percent_that_must_reflect_for_want_of_a_channel_at_the_same_wavevector_of_this_cell": {"lower Mo": 0.0, "upper Ru": 26.0}, "change_in_the_resistance_on_every_other_k_point_percent": 1.4}, "LAK": {"specific_resistance_fOhm_m2": 3.51, "conductance_per_fOhm_m2": 0.2359, "perfect_crystal's_ballistic_conductance_per_fOhm_m2": {"lower Mo": 1.16, "upper Ru": 1.69}, "percent_of_channels_reflected": {"lower Mo": 79.6, "upper Ru": 86.0}, "percent_that_must_reflect_for_want_of_a_channel_at_the_same_wavevector_of_this_cell": {"lower Mo": 0.0, "upper Ru": 32.0}, "change_in_the_resistance_on_every_other_k_point_percent": 0.7}}, "range_across_methods_as_percent_of_their_mean": 20.5, "what_it_adds_to_a_via_of_10_by_10_nm_in_r²SCAN_ohm": 32.2}, "adhesion": {"lower Mo | TiN": {"work_of_adhesion_J_m2": {"r²SCAN": 5.44, "PBEsol": 5.96, "RPBE": 4.42}, "work_functions_of_the_parted_faces_in_r²SCAN_eV": {"lower half": 4.65, "upper half": 6.68}}, "TiN | upper Ru": {"work_of_adhesion_J_m2": {"r²SCAN": 2.71, "PBEsol": 3.26, "RPBE": 1.89}, "work_functions_of_the_parted_faces_in_r²SCAN_eV": {"lower half": 6.68, "upper half": 4.96}}}, "other_low_forms": [{"r²SCAN_energy_over_the_given_form_J_m2": 0.022, "r²SCAN_specific_resistance_fOhm_m2": 3.09}], "with_copper_for_comparison": {"Cu(111) | 3 atomic planes of N-terminated TiN(111) | Cu(111)": {"specific_resistance_fOhm_m2": {"r²SCAN": 2.14, "PBEsol": 1.83, "LAK": 2.37}, "work_of_adhesion_J_m2": {"r²SCAN": 3.61, "PBEsol": 3.61, "RPBE": 2.35}}}, "bonds_and_charges_in_r²SCAN": {"lower Mo | TiN": {"spacing_of_the_two_first_layers_A": 1.22, "their_ranges_of_heights_A": [0.09, 0.16], "pairs_of_the_two_materials": {"Mo-N": {"shortest_A": 2.07, "within_2.59_A": {"per_nm2": 37.9, "mean_A": 2.13}}, "Mo-Ti": {"shortest_A": 2.88, "within_3.48_A": {"per_nm2": 37.9, "mean_A": 3.06}}}, "atoms_at_the_interface": {"lower Mo": {"Mo": {"atoms": 12, "mean_bader_charge_e": 0.78}}, "TiN": {"N": {"atoms": 12, "mean_bader_charge_e": -1.63}}}}, "TiN | upper Ru": {"spacing_of_the_two_first_layers_A": 1.79, "their_ranges_of_heights_A": [0.4, 0.17], "pairs_of_the_two_materials": {"N-Ru": {"shortest_A": 1.99, "within_2.59_A": {"per_nm2": 22.1, "mean_A": 2.15}}, "Ti-Ru": {"shortest_A": 2.85, "within_3.48_A": {"per_nm2": 26.3, "mean_A": 3.12}}}, "atoms_at_the_interface": {"TiN": {"N": {"atoms": 12, "mean_bader_charge_e": -1.46}}, "upper Ru": {"Ru": {"atoms": 15, "mean_bader_charge_e": 0.27}}}}, "the leads' deeper relaxed planes": {"lower Mo": {"Mo": {"atoms": 28, "mean_bader_charge_e": 0.01}}, "upper Ru": {"Ru": {"atoms": 30, "mean_bader_charge_e": 0.01}}}, "net_bader_charge_e_per_nm2": {"lower Mo": 9.9, "TiN": -14.5, "upper Ru": 4.6}}, "structure": {"about": "The relaxed slab. Its first 28 atoms and its next 30 are perfect crystal, which the lower and the upper lead continue.", "cell_A": [[8.0601, 0.0, 0.0], [1.6828, 11.7742, 0.0], [0.0, 0.0, 37.0]], "atoms_A": [["Mo", 5.998, 1.682, 8.764], ["Mo", 6.934, 4.205, 8.764], ["Mo", 7.87, 6.728, 8.764], ["Mo", 8.807, 9.251, 8.764], ["Mo", 0.0, 0.0, 8.764], ["Mo", 0.936, 2.523, 8.764], ["Mo", 1.873, 5.046, 8.764], ["Mo", 2.809, 7.569, 8.764], ["Mo", 3.745, 10.092, 8.764], ["Mo", 2.999, 0.841, 8.764], ["Mo", 3.935, 3.364, 8.764], ["Mo", 4.871, 5.887, 8.764], ["Mo", 5.808, 8.41, 8.764], ["Mo", 6.744, 10.933, 8.764], ["Mo", 7.497, 2.103, 6.5], ["Mo", 8.433, 4.626, 6.5], ["Mo", 1.31, 7.149, 6.5], ["Mo", 2.246, 9.672, 6.5], ["Mo", 1.499, 0.421, 6.5], ["Mo", 2.436, 2.944, 6.5], ["Mo", 3.372, 5.467, 6.5], ["Mo", 4.308, 7.99, 6.5], ["Mo", 5.245, 10.513, 6.5], ["Mo", 4.498, 1.262, 6.5], ["Mo", 5.435, 3.785, 6.5], ["Mo", 6.371, 6.308, 6.5], ["Mo", 7.307, 8.831, 6.5], ["Mo", 8.243, 11.354, 6.5], ["Ru", 9.178, 9.458, 27.258], ["Ru", 6.491, 9.458, 27.258], ["Ru", 3.805, 9.458, 27.258], ["Ru", 0.846, 0.039, 27.258], ["Ru", 6.22, 0.039, 27.258], ["Ru", 3.533, 0.039, 27.258], ["Ru", 2.258, 2.394, 27.258], ["Ru", 7.631, 2.394, 27.258], ["Ru", 4.944, 2.394, 27.258], ["Ru", 3.669, 4.749, 27.258], ["Ru", 0.982, 4.749, 27.258], ["Ru", 6.356, 4.749, 27.258], ["Ru", 5.08, 7.103, 27.258], ["Ru", 2.393, 7.103, 27.258], ["Ru", 7.767, 7.103, 27.258], ["Ru", 7.823, 8.668, 29.39], ["Ru", 5.136, 8.668, 29.39], ["Ru", 2.449, 8.668, 29.39], ["Ru", 9.234, 11.023, 29.39], ["Ru", 6.547, 11.023, 29.39], ["Ru", 3.861, 11.023, 29.39], ["Ru", 0.902, 1.604, 29.39], ["Ru", 6.276, 1.604, 29.39], ["Ru", 3.589, 1.604, 29.39], ["Ru", 2.314, 3.959, 29.39], ["Ru", 7.687, 3.959, 29.39], ["Ru", 5.0, 3.959, 29.39], ["Ru", 3.725, 6.314, 29.39], ["Ru", 1.038, 6.314, 29.39], ["Ru", 6.411, 6.314, 29.39], ["Mo", 2.913, 0.845, 13.28], ["Mo", 3.929, 3.366, 13.265], ["Mo", 4.948, 5.883, 13.265], ["Mo", 5.848, 8.421, 13.321], ["Mo", 6.7, 10.938, 13.301], ["Mo", 5.915, 1.68, 13.281], ["Mo", 6.979, 4.21, 13.22], ["Mo", 7.954, 6.73, 13.282], ["Mo", 8.816, 9.27, 13.327], ["Mo", 7.987, 0.002, 13.288], ["Mo", 0.878, 2.528, 13.287], ["Mo", 1.943, 5.048, 13.239], ["Mo", 2.878, 7.577, 13.304], ["Mo", 3.726, 10.112, 13.312], ["Mo", 4.491, 1.248, 11.021], ["Mo", 5.43, 3.787, 11.008], ["Mo", 6.388, 6.326, 11.012], ["Mo", 7.312, 8.829, 11.036], ["Mo", 8.233, 11.342, 11.027], ["Mo", 7.491, 2.09, 11.015], ["Mo", 8.438, 4.637, 11.005], ["Mo", 1.327, 7.161, 11.022], ["Mo", 2.244, 9.666, 11.034], ["Mo", 1.489, 0.41, 11.025], ["Mo", 2.429, 2.939, 11.011], ["Mo", 3.384, 5.484, 11.009], ["Mo", 4.32, 7.992, 11.032], ["Mo", 5.237, 10.504, 11.031], ["N", 9.033, 8.622, 16.822], ["N", 6.143, 7.607, 16.806], ["N", 3.319, 6.613, 16.823], ["N", 8.559, 5.629, 16.733], ["N", 5.765, 4.64, 16.762], ["N", 2.96, 3.645, 16.811], ["N", 8.249, 2.629, 16.798], ["N", 5.453, 1.672, 16.841], ["N", 2.659, 0.675, 16.835], ["N", 9.549, 11.486, 16.88], ["N", 6.723, 10.537, 16.891], ["N", 3.861, 9.578, 16.836], ["Ti", 2.718, 8.252, 18.027], ["Ti", 7.982, 7.246, 18.083], ["Ti", 5.159, 6.315, 18.189], ["Ti", 2.351, 5.297, 18.221], ["Ti", 7.534, 4.317, 17.981], ["Ti", 4.738, 3.344, 18.03], ["Ti", 1.914, 2.399, 18.175], ["Ti", 7.164, 1.403, 18.089], ["Ti", 4.288, 0.4, 18.094], ["Ti", 3.199, 11.213, 18.126], ["Ti", 8.444, 10.191, 18.206], ["Ti", 5.584, 9.215, 18.106], ["N", 2.115, 9.847, 19.169], ["N", 7.323, 8.829, 19.014], ["N", 4.428, 7.912, 19.133], ["N", 1.6, 6.924, 19.021], ["N", 6.862, 5.914, 18.994], ["N", 4.063, 4.923, 19.186], ["N", 1.147, 3.987, 19.108], ["N", 6.459, 3.044, 19.178], ["N", 3.66, 2.007, 19.001], ["N", 0.831, 1.06, 19.018], ["N", 6.151, 0.063, 19.396], ["N", 4.939, 10.844, 19.163], ["Ru", 7.765, 8.662, 20.957], ["Ru", 5.101, 8.619, 20.954], ["Ru", 2.44, 8.705, 20.948], ["Ru", 9.237, 10.959, 20.836], ["Ru", 6.454, 11.041, 20.79], ["Ru", 3.895, 10.994, 20.962], ["Ru", 0.924, 1.546, 20.96], ["Ru", 6.301, 1.653, 20.814], ["Ru", 3.585, 1.672, 20.96], ["Ru", 2.234, 3.955, 20.902], ["Ru", 7.703, 3.898, 20.868], ["Ru", 4.998, 3.944, 20.888], ["Ru", 3.822, 6.322, 20.813], ["Ru", 1.106, 6.415, 20.928], ["Ru", 6.504, 6.27, 20.939], ["Ru", 9.176, 9.475, 22.982], ["Ru", 6.499, 9.488, 22.999], ["Ru", 3.808, 9.448, 23.006], ["Ru", 0.826, 0.024, 23.0], ["Ru", 6.212, 0.037, 22.969], ["Ru", 3.544, 0.034, 22.977], ["Ru", 2.266, 2.412, 23.011], ["Ru", 7.624, 2.379, 22.972], ["Ru", 4.967, 2.389, 22.972], ["Ru", 3.677, 4.756, 22.959], ["Ru", 0.995, 4.752, 22.979], ["Ru", 6.365, 4.728, 22.963], ["Ru", 5.093, 7.087, 22.991], ["Ru", 2.419, 7.091, 22.992], ["Ru", 7.779, 7.1, 23.006], ["Ru", 7.824, 8.668, 25.141], ["Ru", 5.143, 8.663, 25.124], ["Ru", 2.448, 8.668, 25.121], ["Ru", 9.228, 11.022, 25.129], ["Ru", 6.549, 11.034, 25.131], ["Ru", 3.864, 11.024, 25.122], ["Ru", 0.908, 1.602, 25.138], ["Ru", 6.28, 1.602, 25.122], ["Ru", 3.59, 1.609, 25.138], ["Ru", 2.315, 3.963, 25.13], ["Ru", 7.689, 3.956, 25.112], ["Ru", 5.004, 3.958, 25.116], ["Ru", 3.738, 6.311, 25.124], ["Ru", 1.043, 6.318, 25.134], ["Ru", 6.421, 6.305, 25.13], ["Mo", 6.562, 3.025, 15.599], ["Mo", 1.279, 4.057, 15.619], ["Mo", 4.021, 5.071, 15.63], ["Mo", 6.743, 6.063, 15.547], ["Mo", 1.538, 7.03, 15.552], ["Mo", 4.404, 7.983, 15.569], ["Mo", 7.301, 8.944, 15.603], ["Mo", 2.144, 9.891, 15.598], ["Mo", 5.03, 10.848, 15.594], ["Mo", 6.183, 0.053, 15.631], ["Mo", 0.947, 1.02, 15.63], ["Mo", 3.768, 2.031, 15.634]]}, "run_times": ["r²SCAN relaxation of a bulk crystal, in our DFT code, 3 runs (1 to 2 atoms): 5 to 8 s each on 8 vCPUs (AMD EPYC).", "r²SCAN relaxation of the bulk crystals on their common plane lattice, in our DFT code (2 atoms): 64 s on 16 vCPUs (AMD EPYC).", "search for the stack's forms with the learned potentials PET-MAD-XS and PET-MAD, 2 runs (179 atoms): 1,355 to 1,718 s each on 16 vCPUs (AMD EPYC).", "r²SCAN relaxation of the stack, in our DFT code, 4 runs (178 to 179 atoms): 1,050 to 2,115 s each on 32 vCPUs (AMD EPYC, Intel Xeon).", "r²SCAN single point of a strained bulk crystal, in our DFT code, 2 runs (1 to 2 atoms): 34 to 35 s each on 16 vCPUs (AMD EPYC).", "r²SCAN single point, in our DFT code, in which at least one calculation stopped for want of memory, 2 runs: 1,035 to 1,083 s each on 32 vCPUs (AMD EPYC, Intel Xeon).", "r²SCAN single point, in our DFT code, 3 runs (111 to 179 atoms): 71 to 160 s each on one H100.", "r²SCAN relaxation of one of the parted halves, in our DFT code, 3 runs (70 to 104 atoms): 136 to 681 s each on 16 vCPUs (AMD EPYC, Intel Xeon).", "r²SCAN single point, in our DFT code, in which at least one calculation stopped for want of memory, 2 runs: 826 to 1,045 s each on 16 vCPUs (Intel Xeon).", "r²SCAN single point, in our DFT code, 2 runs (70 to 104 atoms): 724 to 1,844 s each on 32 vCPUs (AMD EPYC, Intel Xeon).", "PBEsol relaxation of a bulk crystal, in our DFT code, 2 runs (1 to 2 atoms): 5 to 10 s each on 8 vCPUs (AMD EPYC).", "PBEsol single point, in our DFT code, 2 runs (70 to 75 atoms): 628 to 1,543 s each on 16 vCPUs (AMD EPYC 9755, Intel Xeon).", "RPBE relaxation of a bulk crystal, in our DFT code, 2 runs (1 to 2 atoms): 5 to 10 s each on 8 vCPUs (AMD EPYC).", "RPBE single point, in our DFT code, in which at least one calculation stopped for want of memory, 2 runs: 229 to 665 s each on 16 vCPUs (AMD EPYC, Intel Xeon).", "RPBE single point, in our DFT code, 3 runs (70 to 179 atoms): 33 to 75 s each on one H100.", "r²SCAN relaxation of one of the parted halves, in our DFT code (111 atoms): 31 s on one H100.", "PBEsol single point, in our DFT code, 2 runs (111 to 179 atoms): 38 to 72 s each on one H100.", "PBEsol single point of a strained bulk crystal, in our DFT code (1 atoms): 36 s on 16 vCPUs (AMD EPYC).", "RPBE single point of a strained bulk crystal, in our DFT code (1 atoms): 36 s on 16 vCPUs (AMD EPYC).", "PBEsol single point, in our DFT code, in which at least one calculation stopped for want of memory: 203 s on 16 vCPUs (AMD EPYC).", "PBEsol single point, in our DFT code (104 atoms): 412 s on 32 vCPUs (AMD EPYC).", "RPBE single point, in our DFT code (104 atoms): 475 s on 32 vCPUs (AMD EPYC).", "r²SCAN single point, in our DFT code (75 atoms): 4,799 s on 16 vCPUs (Intel Xeon).", "RPBE single point, in our DFT code (75 atoms): 681 s on 16 vCPUs (AMD EPYC).", "r²SCAN transmission in our DFT code, 2 runs (339 atoms): 235 to 238 s each on one H100.", "PBEsol transmission in our DFT code (339 atoms): 215 s on one H100.", "LAK transmission in our DFT code (339 atoms): 288 s on one H100."]}